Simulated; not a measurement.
{"formula": "La3NiInS7", "space_group": "P6_3", "property": "lattice thermal conductivity", "of": {"temperature_K": 600}, "method": {"name": "the phonons' Boltzmann equation with three-phonon, four-phonon and isotope scattering but none by spins, and wave-like tunnelling between branches, on forces from r²SCAN", "program": "The DFT code, phono3py 4.13 and FourPhonon 1.3, with our own scripts for the force constants", "known_error": "In our test of r²SCAN near 300 K on 7 crystals with such strongly damped phonons, it was typically a factor of 1.4 from the measured value, and mostly too low. None of those was a metal or a magnet, or held hydrogen."}, "notes": ["The conductivity is a mean over directions, for the perfect lattice as it is at 0 K, whether or not that survives to this temperature.", "The force constants were fitted to the forces in 58 randomly displaced supercells, with Born charges found by perturbation theory with PBEsol+U, on the crystal as relaxed in that, with a U of 6.2 eV on Ni.", "The forces are those of the antiferromagnetic state that was calculated, at 0 K. Heat that the spins carry is left out, and so is their scattering of phonons. That scattering would lower the lattice's part, above all where the spins are disordered. In our test at 300 K, MnF₂, MnO and MnTe, and NiO and Fe₂O₃ with a U, came out at 0.7 to 1.4 times their measured conductivities, but Cr₂O₃ at 3.4 times.", "The strongest bonds set the cubic forces' share, which says little of a loosely held atom.", "The carriers' medians are weighted by the heat that each mode carries, and that of the free path needn't be the product of the other two. These medians follow whichever modes still carry the heat, so more scattering can raise them.", "Branches are counted from the lowest at each wavevector.", "The phonons' mesh has 225 wavevectors, and a listed mode's share of the heat is that of all its equivalent wavevectors together. The modes nearest Γ also stand for the longer waves that the mesh misses, so their shares, and those of the lowest frequencies, depend on the mesh.", "Tunnelling between branches is in the conductivity, and is left out of the shares of the heat and of the medians.", "The grains' walls are taken to scatter every phonon. The values by axis within one grain have the bulk crystal's tunnelling.", "An element's sites are numbered in the order in which the structure lists them.", "The heat capacity and the diffusivity too are the vibrations' alone.", "Wavevectors q are in the reciprocal axes of the conventional cell.", "The remaining notes are on the crystal's structure and ground state.", "r²SCAN can choose the wrong magnetic order, or give one to a crystal that really has none."], "caution": "Some of these results are doubtful; see the notes after them.", "structure": {"cell": {"a": 10.111, "c": 6.391}, "sites": [["La", "6c", 0.1541, 0.3734, 0], ["Ni", "2a", 0, 0, 0.3247], ["In", "2b", "1/3", "2/3", 0.4296], ["S", "2b", "1/3", "2/3", 0.806], ["S", "6c", 0.0809, 0.5642, 0.2648], ["S", "6c", 0.0939, 0.2203, 0.5874]], "relaxed_in": "r²SCAN", "starting_structure": "a measured one from the Crystallography Open Database"}, "values": {"conductivity_W_per_m_K": 0.74, "conductivity_by_axis_W_per_m_K": {"a": 0.63, "b": 0.63, "c": 0.96}, "isotopically_pure_conductivity_W_per_m_K": 0.74, "conductivity_in_100_nm_grains_W_per_m_K": 0.64, "conductivity_by_axis_within_one_100_nm_grain_W_per_m_K": {"a": 0.56, "b": 0.56, "c": 0.81}, "frequency_below_which_heat_is_carried_in_100_nm_grains_cm-1": {"50%": 34, "90%": 95}, "percent_of_heat_by_the_lowest_three_branches_in_100_nm_grains": 70, "lattice_thermal_diffusivity_mm2_per_s": 0.43, "isochoric_heat_capacity_MJ_per_m3_K": 1.72, "heat_carriers": {"median_free_path_nm": 14, "median_speed_km_per_s": 2.1, "median_lifetime_ps": 6.9, "percent_of_heat_capacity_that_carries_half_the_heat": 0.44}, "frequency_below_which_heat_is_carried_cm-1": {"50%": 31, "90%": 78}, "percent_of_heat_by_frequency_cm-1": {"0 to 20": 17, "20 to 40": 52, "40 to 60": 12, "60 to 80": 10, "80 to 100": 2, "100 to 120": 2, "over 120": 5}, "percent_of_heat_by_branch": {"1": 25, "2": 28, "3": 22, "4": 3, "5": 2, "6": 3, "7 to 72": 17}, "modes_that_carry_the_most_heat": [{"branch": 3, "at": "q = (0, 0, 1/9)", "equivalent_wavevectors": 2, "frequency_cm-1": 24, "speed_km_per_s": 4.2, "lifetime_ps": 26, "percent_of_heat": 9.1}, {"branch": 2, "at": "q = (1/5, 0, 0)", "equivalent_wavevectors": 6, "frequency_cm-1": 19, "speed_km_per_s": 2.3, "lifetime_ps": 17, "percent_of_heat": 7.2}, {"branch": 2, "at": "q = (1/5, 0, 1/9)", "equivalent_wavevectors": 12, "frequency_cm-1": 23, "speed_km_per_s": 2.2, "lifetime_ps": 11, "percent_of_heat": 6.7}, {"branch": 1, "at": "q = (1/5, 0, 1/9)", "equivalent_wavevectors": 12, "frequency_cm-1": 20, "speed_km_per_s": 1.9, "lifetime_ps": 12, "percent_of_heat": 5.7}, {"branch": 3, "at": "q = (1/5, 0, 0)", "equivalent_wavevectors": 6, "frequency_cm-1": 31, "speed_km_per_s": 3.0, "lifetime_ps": 7.5, "percent_of_heat": 5.3}, {"branch": 1, "at": "q = (1/5, 0, 0)", "equivalent_wavevectors": 6, "frequency_cm-1": 18, "speed_km_per_s": 2.3, "lifetime_ps": 13, "percent_of_heat": 5.2}, {"branch": 3, "at": "q = (1/5, 0, 1/9)", "equivalent_wavevectors": 12, "frequency_cm-1": 39, "speed_km_per_s": 2.9, "lifetime_ps": 4.7, "percent_of_heat": 5.0}, {"branch": 1, "at": "q = (1/5, 0, 2/9)", "equivalent_wavevectors": 12, "frequency_cm-1": 31, "speed_km_per_s": 2.2, "lifetime_ps": 7.6, "percent_of_heat": 3.6}], "heat_capacity_weighted_anharmonic_linewidth_percent_of_frequency": 6.3, "cubic_forces_at_classical_thermal_displacements_percent_of_harmonic": 27, "four_phonon_percent_of_heat_carrying_phonons_scattering": 10, "tunnelling_percent_of_conductivity": 34}, "ground_state": {"method": "r²SCAN", "program": "dft", "energy_above_hull_meV_per_atom": 8, "magnetic_order": "antiferromagnetic"}, "notes_on_the_results": {"notes": ["The conductivity would be 7% higher without four-phonon scattering, and unchanged in the relaxation-time approximation.", "Our own correction for the longest sound waves, which phono3py's mesh samples poorly, gives 12% of the conductivity.", "Tunnelling isn't calculated again for the mean values without four-phonon scattering, with one isotope of each element and in grains, but is held at 0.25 W/(m K).", "By the fitted force constants, the lowest optical mode at Γ is 43 cm⁻¹, moving the atoms mostly perpendicular to c, with 85% of its kinetic energy on La and 14% on S; and the lowest mode of the waves that double the cell, at M, is 34 cm⁻¹, moving the atoms mostly perpendicular to c, with 65% of its kinetic energy on La, 19% on S (12% on S2) and 16% on In. Under 40 cm⁻¹ the fit can be off by tens of cm⁻¹, and can hide a weak instability.", "At 600 K its phonons are strongly damped. Heat then also shifts their frequencies, which is left out, and can change the value by a third or more.", "A separate calculation of its harmonic spectrum, by frozen waves, found no imaginary mode at its own wavevectors.", "The remaining notes are on the crystal's structure and ground state.", "Without a U, the gap in r²SCAN of a compound with moments on an open d shell can be several times too narrow."]}, "run_times": {"this_property": ["Drawing of randomly displaced supercells: 2 s on 4 vCPUs (AMD EPYC).", "r²SCAN single point, 62 runs (spin-polarised): from 25 s (72 atoms, 3 k-points) to 4.2 min (120 atoms, 12 k-points) on 16 vCPUs (AMD EPYC), summing to 63 min.", "PBEsol+U single point (24 atoms, 36 k-points, spin-polarised): 54 s on 4 vCPUs (AMD EPYC).", "PBEsol+U single point (24 atoms, 96 k-points, spin-polarised): 42 s on 16 vCPUs (AMD EPYC).", "PBEsol+U relaxation (24 atoms, 36 k-points, spin-polarised, 6 steps): 46 s on 16 vCPUs (AMD EPYC).", "PBEsol+U single point with band energies, 2 runs (24 atoms, 96 k-points, spin-polarised): 56 s (bands at 32 k-points) and 63 s (bands at 35 k-points) on 16 vCPUs (AMD EPYC).", "PBEsol+U DFPT permittivity and Born charges with their ground state (24 atoms, 45 k-points, 288-point k-mesh for the field's response in a reduced basis, spin-polarised): 22 min on 32 vCPUs (Intel Xeon).", "phono3py and FourPhonon, phonon Boltzmann transport with three-phonon scattering and randomly sampled four-phonon processes, after a fit of force constants to given forces (24 atoms, 225 three-phonon q-points): 2.7 min on 16 vCPUs (Intel Xeon).", "Together these used 31 vCPU-hours."]}}